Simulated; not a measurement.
{"formula": "La3Pt3Si7", "space_group": "Amm2", "property": "electric field gradients and quadrupole couplings", "method": {"name": "r²SCAN", "program": "dft", "known_error": "These runs use's own PAW data, which differ from the ground state's."}, "notes": ["The gradients are for atoms at rest. Vzz is the tensor's principal value of largest size. A coupling is the size of eQVzz/h, for the isotope's tabulated quadrupole moment Q (Stone, IAEA, INDC(NDS)-0833, 2021). A site's number counts its element's sites in the structure's order.", "Spin–orbit coupling is left out, which can move the gradients at and beside Pt. In our tests it moved some heavy elements' by next to nothing, and Bi's in Bi₂Se₃ by over half."], "caution": "Some of these results are doubtful; see the notes after them.", "structure": {"cell": {"a": 4.361, "b": 4.282, "c": 26.655}, "sites": [["La", "2a", 0, 0, 0], ["La", "2a", 0, 0, 0.3693], ["La", "2b", 0.5, 0, 0.6843], ["Pt", "2a", 0, 0, 0.234], ["Pt", "2b", 0.5, 0, 0.5525], ["Pt", "2b", 0.5, 0, 0.8211], ["Si", "2a", 0, 0, 0.1437], ["Si", "2a", 0, 0, 0.5932], ["Si", "2a", 0, 0, 0.7781], ["Si", "2b", 0.5, 0, 0.0944], ["Si", "2b", 0.5, 0, 0.2768], ["Si", "2b", 0.5, 0, 0.4598], ["Si", "2b", 0.5, 0, 0.9128]], "relaxed_in": "r²SCAN", "starting_structure": "a guess, made by putting other elements into another crystal's structure, and relaxing or resizing it with learned potentials"}, "values": {"sites": {"La1": {"Vzz_1e21_V_per_m2": 3.81, "asymmetry": 0.04, "isotope": "139La", "quadrupole_coupling_size_MHz": 19.0, "highest_NQR_line_MHz": 4.06}, "La2": {"Vzz_1e21_V_per_m2": 3.28, "asymmetry": 0.37, "isotope": "139La", "quadrupole_coupling_size_MHz": 16.3, "highest_NQR_line_MHz": 3.45}, "La3": {"Vzz_1e21_V_per_m2": 4.04, "asymmetry": 0.29, "isotope": "139La", "quadrupole_coupling_size_MHz": 20.1, "highest_NQR_line_MHz": 4.27}, "Pt1": {"Vzz_1e21_V_per_m2": -3.54, "asymmetry": 0.54, "Vzz_axis": "along c (towards a neighbouring Si)"}, "Pt2": {"Vzz_1e21_V_per_m2": -3.05, "asymmetry": 0.4, "Vzz_axis": "along c (towards a neighbouring Si)"}, "Pt3": {"Vzz_1e21_V_per_m2": -5.29, "asymmetry": 0.73, "Vzz_axis": "along c (towards a neighbouring Si)"}, "Si1": {"Vzz_1e21_V_per_m2": -2.1, "asymmetry": 0.11}, "Si2": {"Vzz_1e21_V_per_m2": 3.95, "asymmetry": 0.62}, "Si3": {"Vzz_1e21_V_per_m2": -2.85, "asymmetry": 0.34}, "Si4": {"Vzz_1e21_V_per_m2": 4.43, "asymmetry": 0.43}, "Si5": {"Vzz_1e21_V_per_m2": -2.82, "asymmetry": 0.14}, "Si6": {"Vzz_1e21_V_per_m2": 3.62, "asymmetry": 0.14}, "Si7": {"Vzz_1e21_V_per_m2": 3.68, "asymmetry": 0.0}}}, "ground_state": {"method": "r²SCAN", "program": "dft", "energy_above_hull_meV_per_atom": 3, "magnetic_order": "none"}, "notes_on_the_results": {"notes": ["At Pt1, a coarser mesh of k-points changes the gradient by 7%.", "At Pt2, a coarser mesh of k-points changes the gradient by 11%.", "At Pt3, a coarser mesh of k-points changes the gradient by 18%.", "By Löwdin's projections in the DFT code, Pt1's d orbitals hold 8.91 electrons, and dxy + dx²−y² − (dxz + dyz)/2 − dz² is −0.05, with z along the axis of Vzz; Pt2's d orbitals hold 8.91 electrons, and dxy + dx²−y² − (dxz + dyz)/2 − dz² is −0.05, with z along the axis of Vzz; Pt3's d orbitals hold 8.91 electrons, and dxy + dx²−y² − (dxz + dyz)/2 − dz² is −0.06, with z along the axis of Vzz. These counts move charge from anions to cations, so they compare only between sites with like neighbours, and to about 0.03 electron. A positive imbalance makes Vzz more positive, but uneven p orbitals, which aren't counted, often outweigh it.", "The gradient at Pt1, Pt2 and Pt3 is what is left of large parts that cancel.", "At La1, La2, La3, Si1, Si2, Si3, Si4, Si5, Si6 and Si7, a coarser mesh of k-points may change the gradient by up to a quarter, or by 0.04 × 10²¹ V/m² where it is small.", "We haven't compared a gradient at Pt1, Pt2 and Pt3 with measurement, so the known error doesn't cover it."]}, "run_times": {"this_property": ["r²SCAN single point with electric field gradients (13 atoms, 720 k-points): 2.8 min on 4 vCPUs (Intel Xeon).", "r²SCAN single point with electric field gradients on a coarser k-mesh as a check (13 atoms, 480 k-points): 75 s on 4 vCPUs (Intel Xeon).", "r²SCAN single point (13 atoms, 480 k-points): 25 s on 16 vCPUs (AMD EPYC).", "Together these used 23 vCPU-minutes."]}}